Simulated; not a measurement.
{"material": "Ca₂In on 3C-SiC(110)", "family": "contacts to silicon carbide", "design": {"semiconductor": "3C-SiC", "face": "(110)", "contact": "Ca2In"}, "name": "Ca₂In on 3C-SiC(110)", "semiconductor": "3C-SiC", "semiconductor_face": "(110)", "contact": "Ca2In", "contact_structure": "relaxed from COD 7222694", "contact_space_group": "Pnma", "spin": "none, so any magnetic order is left out", "terminating_element": null, "segregated_element": null, "method": "Periodic cells of alternating semiconductor and contact, each with two interfaces and its own orientation of the contact, which takes the strain. The learned potential PET-MAD chose each cell's endings and arrangement. Our DFT code then relaxed all but the semiconductor's middle in r²SCAN (PAW, 480 eV). A barrier joins r²SCAN's Fermi level to the bulk's HSE06 band edges through the electrostatic potential in that middle, with spin–orbit coupling in the valence edge. It and the interface energy are means of the cell's two interfaces. The interface energy is against the bulk semiconductor and the strained contact, whose strain energy is the learned potential's, at the chemical potentials given, which are in the middle of any range that is left free, and against the pure element for any added atoms. That with no reservoir has each cell at the potentials that favour it least, of those that the two crystals allow. A relaxation has settled once its forces are under 0.12 eV/Å and the next step promises under 0.03 eV, or once they are under 0.35 eV/Å and two steps have gained under 0.03 eV.", "check_against_measurements": {"summary": "This method failed its comparison with measurements on such contacts. Against 8 published barriers of cleanly laid or reacted contacts on bare 6H-SiC, it was 0.39 eV off (root mean square), and 0.18 eV too high on average. Seven more, on oxygen-covered 3C-SiC, were 0.71 eV too low. Over all 15, the difference between two contacts was 0.51 eV off, which is worse than the 0.41 eV of predicting none, and had the right sign in only 12 of 23 pairs that differ by 0.2 eV or more. Most compounds, and interface energies, are unchecked. The calculated gaps are 0.11 to 0.14 eV under the measured ones in Hara's thesis (Kyoto University). So these values are this method's, and aren't known to be a real contact's.", "properties": {}}, "notes": ["with one cell, the barrier is that of the arrangement found, and another search could give a different one", "every interface is clean and at 0 K; the search lets the outer 3 to 4 Å of each crystal mix, which for a reactive metal can take up most or all of the contact, as that may be only 11 Å thick", "the search is short and can miss the lowest arrangement, and the barriers have no image lowering or band bending", "the k-mesh is shifted to leave out the zone's centre, so states at a band's very edge aren't sampled; a negative barrier means that the Fermi level lies in the band, and its size is rough", "VASP supplied the band edges' small steps from the k-mesh to the true extrema, and the spin–orbit shift"], "electron_barrier_eV": 0.8, "hole_barrier_eV": 1.42, "hse06_band_gap_eV": 2.22, "interface_energy_J_per_m2": 1.8, "interface_energy_with_no_reservoir_J_per_m2": 1.94, "values_are": "means over the cells", "cells_without_a_result": 0, "barrier_standard_error_eV": 0.41, "barrier_standard_error_is": "from the difference between a cell's two interfaces", "chemical_potentials_against_the_elements_eV": {"Si": -0.36, "C": -0.36, "Ca": -0.35, "In": -0.7}, "cells": [{"contact_face": "(001)", "contact_strains_percent": [4.3, -0.7], "area_angstrom2": 40.2, "formula": "C37Ca13In6Si38", "electron_barrier_eV": 0.8, "hole_barrier_eV": 1.42, "interface_energy_J_per_m2": 1.8, "rough_electron_barriers_at_the_semiconductors_upper_and_lower_faces_from_the_field_in_its_middle_eV": [1.21, 0.39], "k_mesh": [6, 4, 1], "largest_force_eV_per_angstrom": 0.209, "relaxation_settled": true, "thickest_mixed_layer_angstrom": 0.0, "contact_atoms": 19, "contact_atoms_over_3.6_angstrom_from_the_semiconductors": 11, "structure_from_the_learned_potential": {"lattice_angstrom": [[3.079, 4.354, 0.0], [-6.157, 4.354, 0.0], [-2.205, 1.064, 34.832]], "species": ["Ca", "In", "Ca", "Ca", "Si", "C", "Si", "C", "Si", "C", "Si", "C", "Si", "C", "C", "Si", "Si", "Si", "C", "Si", "C", "Si", "C", "Si", "C", "Si", "C", "Si", "C", "Si", "C", "Si", "C", "Si", "C", "Si", "C", "Si", "C", "Si", "C", "Si", "C", "Si", "C", "Si", "C", "Si", "C", "Si", "C", "Si", "C", "Si", "C", "Si", "C", "Si", "C", "Si", "C", "Si", "C", "Si", "C", "Si", "C", "Si", "C", "C", "Si", "C", "Si", "C", "Si", "Si", "Si", "C", "C", "Ca", "In", "Ca", "Ca", "In", "Ca", "Ca", "In", "Ca", "Ca", "In", "Ca", "Ca", "In", "Ca"], "cartesian_positions_angstrom": [[0.511, 3.244, -12.937], [-2.892, 5.711, -12.266], [-2.924, 2.412, -11.446], [-0.075, 0.198, -10.558], [-0.17, 4.228, -10.102], [-1.599, 5.479, -10.019], [-3.316, 4.78, -9.719], [-3.111, 3.298, -8.515], [-1.586, 2.176, -8.494], [0.025, 3.181, -8.514], [-1.58, 6.59, -8.493], [-3.06, 7.668, -8.452], [-4.484, 6.529, -8.408], [1.518, 5.437, -6.954], [-1.526, 5.435, -6.961], [0.003, 0.006, -6.951], [-0.003, 4.329, -6.953], [-3.074, 4.362, -6.909], [-4.614, 5.44, -6.882], [-1.541, 6.528, -5.398], [-3.075, 3.258, -5.392], [-4.612, 6.541, -5.371], [-3.077, 7.629, -5.386], [-1.543, 2.171, -5.396], [-0.004, 3.262, -5.399], [-3.079, 4.354, -3.848], [-1.539, 5.442, -3.848], [-6.157, 4.354, -3.848], [-4.618, 5.442, -3.848], [0.0, 4.354, -3.848], [-1.539, 1.088, -3.848], [-1.539, 6.531, -2.309], [-3.079, 3.265, -2.309], [-4.618, 6.531, -2.309], [-3.079, 7.619, -2.309], [-1.539, 2.177, -2.309], [0.0, 3.265, -2.309], [-3.079, 4.354, -0.77], [-1.539, 5.442, -0.77], [-6.157, 4.354, -0.77], [-4.618, 5.442, -0.77], [0.0, 4.354, -0.77], [-1.539, 1.088, -0.77], [-1.539, 6.531, 0.77], [-3.079, 3.265, 0.77], [-4.618, 6.531, 0.77], [-3.079, 7.619, 0.77], [-1.539, 2.177, 0.77], [0.0, 3.265, 0.77], [-3.079, 4.354, 2.309], [-1.539, 5.442, 2.309], [-6.157, 4.354, 2.309], [-4.618, 5.442, 2.309], [0.0, 4.354, 2.309], [-1.539, 1.088, 2.309], [-1.539, 6.531, 3.848], [-3.079, 3.265, 3.848], [-4.618, 6.531, 3.848], [-3.079, 7.619, 3.848], [-1.539, 2.177, 3.848], [0.0, 3.265, 3.848], [-3.078, 4.349, 5.398], [-1.54, 5.44, 5.405], [-6.15, 4.364, 5.378], [-4.613, 5.449, 5.364], [-0.005, 4.356, 5.4], [-1.54, 1.089, 5.396], [1.537, 2.207, 6.897], [-3.066, 7.607, 6.906], [-0.021, 3.262, 6.941], [-1.539, 6.521, 6.966], [-3.067, 3.24, 6.954], [-1.534, 2.146, 6.985], [-4.61, 5.467, 8.334], [0.053, 0.09, 8.363], [-0.005, 4.372, 8.486], [-3.124, 4.431, 8.424], [1.557, 5.381, 8.484], [-1.549, 5.439, 8.546], [1.546, 2.331, 10.333], [-1.465, 7.283, 10.244], [-1.739, 1.279, 10.86], [-1.923, 4.521, 11.512], [0.3, 2.899, 13.114], [-2.192, 7.927, 13.381], [1.006, 5.646, 14.663], [-2.086, 4.564, 14.926], [1.541, 2.009, 15.855], [-1.158, 7.174, 17.046], [2.401, 4.664, 17.585], [-0.82, 3.67, 18.154], [-3.888, 5.834, 19.498], [-0.707, 6.863, 20.224], [1.943, 4.989, 20.703]]}, "structure_relaxed_in_r2scan": {"lattice_angstrom": [[3.079, 4.354, 0.0], [-6.157, 4.354, 0.0], [-2.211, 0.803, 34.732]], "species": ["Ca", "In", "Ca", "Ca", "Si", "C", "Si", "C", "Si", "C", "Si", "C", "Si", "C", "C", "Si", "Si", "Si", "C", "Si", "C", "Si", "C", "Si", "C", "Si", "C", "Si", "C", "Si", "C", "Si", "C", "Si", "C", "Si", "C", "Si", "C", "Si", "C", "Si", "C", "Si", "C", "Si", "C", "Si", "C", "Si", "C", "Si", "C", "Si", "C", "Si", "C", "Si", "C", "Si", "C", "Si", "C", "Si", "C", "Si", "C", "Si", "C", "C", "Si", "C", "Si", "C", "Si", "Si", "Si", "C", "C", "Ca", "In", "Ca", "Ca", "In", "Ca", "Ca", "In", "Ca", "Ca", "In", "Ca", "Ca", "In", "Ca"], "cartesian_positions_angstrom": [[0.584, 3.39, -12.948], [-2.77, 5.737, -12.26], [-2.857, 2.429, -11.458], [0.0, 0.237, -10.537], [-0.03, 4.341, -10.043], [-1.546, 5.495, -10.025], [-3.269, 4.793, -9.745], [-3.102, 3.319, -8.512], [-1.604, 2.167, -8.49], [0.022, 3.168, -8.534], [-1.569, 6.606, -8.497], [-3.055, 7.668, -8.454], [-4.479, 6.525, -8.412], [1.518, 5.432, -6.951], [-1.522, 5.437, -6.964], [0.007, 0.004, -6.95], [-0.004, 4.32, -6.95], [-3.074, 4.372, -6.91], [-4.616, 5.444, -6.879], [-1.538, 6.529, -5.399], [-3.074, 3.263, -5.395], [-4.612, 6.538, -5.37], [-3.077, 7.628, -5.387], [-1.546, 2.169, -5.392], [-0.006, 3.259, -5.4], [-3.079, 4.354, -3.848], [-1.539, 5.442, -3.848], [-6.157, 4.354, -3.848], [-4.618, 5.442, -3.848], [0.0, 4.354, -3.848], [-1.539, 1.088, -3.848], [-1.539, 6.531, -2.309], [-3.079, 3.265, -2.309], [-4.618, 6.531, -2.309], [-3.079, 7.619, -2.309], [-1.539, 2.177, -2.309], [0.0, 3.265, -2.309], [-3.079, 4.354, -0.77], [-1.539, 5.442, -0.77], [-6.157, 4.354, -0.77], [-4.618, 5.442, -0.77], [0.0, 4.354, -0.77], [-1.539, 1.088, -0.77], [-1.539, 6.531, 0.77], [-3.079, 3.265, 0.77], [-4.618, 6.531, 0.77], [-3.079, 7.619, 0.77], [-1.539, 2.177, 0.77], [0.0, 3.265, 0.77], [-3.079, 4.354, 2.309], [-1.539, 5.442, 2.309], [-6.157, 4.354, 2.309], [-4.618, 5.442, 2.309], [0.0, 4.354, 2.309], [-1.539, 1.088, 2.309], [-1.539, 6.531, 3.848], [-3.079, 3.265, 3.848], [-4.618, 6.531, 3.848], [-3.079, 7.619, 3.848], [-1.539, 2.177, 3.848], [0.0, 3.265, 3.848], [-3.084, 4.349, 5.393], [-1.545, 5.44, 5.4], [-6.15, 4.365, 5.38], [-4.617, 5.452, 5.358], [-0.004, 4.362, 5.401], [-1.537, 1.094, 5.397], [1.531, 2.208, 6.893], [-3.069, 7.606, 6.909], [-0.017, 3.276, 6.942], [-1.547, 6.506, 6.965], [-3.076, 3.23, 6.937], [-1.531, 2.158, 6.983], [-4.629, 5.475, 8.32], [0.036, 0.096, 8.364], [0.024, 4.377, 8.501], [-3.156, 4.422, 8.392], [1.559, 5.429, 8.511], [-1.562, 5.423, 8.562], [1.628, 2.034, 10.423], [-1.406, 7.171, 10.181], [-1.568, 0.918, 10.925], [-1.726, 4.252, 11.131], [0.307, 2.756, 13.119], [-2.097, 7.673, 13.329], [1.044, 5.479, 14.606], [-2.088, 4.409, 14.771], [1.577, 1.825, 15.787], [-1.115, 7.003, 16.954], [2.406, 4.496, 17.578], [-0.796, 3.499, 18.037], [-3.832, 5.676, 19.355], [-0.622, 6.729, 20.107], [2.002, 4.837, 20.653]]}}], "notes_on_the_results": {"notes": ["the search could add or remove atoms at the chemical potentials given, as if from a reservoir, and the interface energy includes what that gained; had the two crystals been their only source, with pure elements left over, the same cells would give 1.94 J/m², or less if those elements reacted in turn"]}, "run_times": ["structure search with the learned potential PET-MAD (94 atoms): 717 s on 16 vCPUs (AMD EPYC).", "r²SCAN relaxation in our DFT code (94 atoms): 146 s on 16 vCPUs (AMD EPYC).", "r²SCAN single point in our DFT code (94 atoms): 150 s on 16 vCPUs (AMD EPYC)."]}